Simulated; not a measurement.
{"formula": "CsAu2PSe4", "space_group": "I222", "property": "Mössbauer parameters", "of": {"nucleus": "197Au"}, "method": {"name": "r²SCAN+rVV10", "program": "dft", "known_error": "Those of linear gold(I) were 11 to 38% too small, and those of square-planar gold(III) up to 1.9 mm/s off, most of all where the measured one is near zero."}, "notes": ["Spin–orbit coupling is left out, which can move the gradients at and beside Au. In our tests it moved some heavy elements' by next to nothing, and Bi's in Bi₂Se₃ by over half.", "The remaining notes are on the crystal's structure and ground state.", "The gap in r²SCAN+rVV10 is typically 20 to 30% too narrow, by our tests."], "structure": {"cell": {"a": 6.383, "b": 8.347, "c": 8.972}, "sites": [["Cs", "2a", 0, 0, 0], ["Au", "4j", 0, 0.5, 0.1663], ["P", "2c", 0, 0, 0.5], ["Se", "8k", 0.1875, 0.165, 0.3557]], "relaxed_in": "r²SCAN+rVV10", "starting_structure": "a calculated one from the Alexandria database"}, "values": {"sites": {"Au": {"isomer_shift_mm_per_s": null, "quadrupole_splitting_mm_per_s": -4.54, "Vzz_1e21_V_per_m2": -42.2, "asymmetry": 0.29, "Vzz_axis": "towards a neighbouring Se"}}}, "ground_state": {"method": "r²SCAN+rVV10", "program": "dft", "energy_above_hull_meV_per_atom": 48, "magnetic_order": "none"}, "notes_on_the_results": {"notes": ["The parameters are for atoms at rest. Velocities are for the γ ray of 77.3 keV. The splitting has the sign of eQVzz, for the ground level's tabulated quadrupole moment Q of +547 mb (Stone, IAEA, INDC(NDS)-0833, 2021).", "At Au the isomer shift comes out as +1.93 mm/s.", "By Löwdin's projections in the DFT code, Au's d orbitals hold 9.72 electrons, and dxy + dx²−y² − (dxz + dyz)/2 − dz² is +0.20, with z along the axis of Vzz. These counts move charge from anions to cations, so they compare only between sites with like neighbours, and to about 0.03 electron. A positive imbalance makes Vzz more positive, but uneven p orbitals, which aren't counted, often outweigh it.", "The isomer shift is against a source in Pt, from the density at the nucleus by a straight line that is fitted to the measured shifts of 12 sites. It misses those by nearly a fifth of their range, so the shift isn't given as a value."]}, "run_times": {"this_property": ["r²SCAN+rVV10 single point with electric field gradients (8 atoms, 192 k-points): 30 s on 4 vCPUs (Intel Xeon).", "r²SCAN+rVV10 single point (8 atoms, 192 k-points): 42 s on 4 vCPUs (Intel Xeon).", "Together these used 4.8 vCPU-minutes."]}}